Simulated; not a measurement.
{"formula": "TiNbMoAl", "space_group": "F-43m", "property": "band gap", "method": {"name": "HSE06, without phonons or spin–orbit coupling", "program": "dft", "known_error": "In our tests HSE06 closed several narrow gaps, of up to 0.3 eV, and an optical one of 0.75 eV. A zero can also be false where the real crystal has a lower symmetry."}, "values": {"band_gap_eV": 0.0}, "structure": {"cell": {"a": 6.395}, "sites": [["Ti", "4a", 0, 0, 0], ["Nb", "4b", 0.5, 0.5, 0.5], ["Mo", "4c", 0.25, 0.25, 0.25], ["Al", "4d", 0.75, 0.75, 0.75]], "relaxed_in": "r²SCAN", "starting_structure": "a calculated one from the Alexandria database"}, "ground_state": {"method": "r²SCAN", "program": "dft", "energy_above_hull_meV_per_atom": 47, "band_gap_eV": 0.0, "magnetic_order": "none"}, "notes_on_the_results": {"notes": ["The valence and conduction bands overlap, by at least 0.03 eV."]}, "run_times": {"this_property": ["HSE06 single point with band energies (4 atoms, 6×6×6 k-mesh, bands at 4 k-points): 11 s on 16 vCPUs (Intel Xeon)."]}}